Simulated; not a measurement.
{"material": "amorphous SiO₂/largely crystalline HfO₂ with an oxide layer of 50% Dy and 50% Sm", "family": "dipole layers between amorphous silica and largely crystalline hafnia", "design": {"dopant": "Dy", "codopant": "Sm", "share": 50}, "added_cations_1e14_per_cm2": {"Dy": 3.63, "Sm": 3.63}, "method": "Learned potentials made this structure. NEP89 quenched the two films, and PET-MAD relaxed them, and then, with every mass set to 25 u, melted the middle of the stack at 5000 K, held it at 3200 K for 4.5 ps, cooled it to 1400 K in 9 ps and then to 100 K, and relaxed it. r²SCAN in our DFT code at 500 eV (PAW, Γ point, dipole correction) then relaxed it for up to 12 steps, towards 0.12 eV/Å. Atoms tagged 0 stayed where the potentials put them, and those tagged 2 moved as one body. The undoped stacks' and crystalline oxides' values were calculated beforehand in our DFT code, with the same PAW files. A threshold shift is the vacuum step of a blank, which is the same stack with a layer of HfO₂, less this stack's. The learned potential is poor for open 4f shells, so it melted Y in place of Dy, and only the DFT relaxation tells the two apart. There Dy is trivalent, with its 4f electrons held in the core, so their levels are left out of the gap. The learned potential is poor for open 4f shells, so it melted Y in place of Sm, and only the DFT relaxation tells the two apart. There Sm is trivalent, with its 4f electrons held in the core, so their levels are left out of the gap.", "check_against_measurements": "This method missed its check: for six elements, differences between mean shifts were 0.32 V off, where 0.25 was allowed and predicting no change gives 0.44. That supports a large change's direction, and not its size. The other quantities are unchecked. Measured with Dy alone, in other stacks: about −0.25 V from a 1 nm cap, of which an unknown share reached the interface (Van Elshocht et al., Journal of Vacuum Science and Technology B 27, 209, 2009). No measured shift was compared for Sm.", "limits": "There is no silicon channel, gate metal or fixed charge, and the layer was put at the interface by hand. The potentials have no explicit long-range electrostatics. PET-MAD's energies favour large dipoles more than r²SCAN's do, so it probably exaggerates differences between layers. The slab's free faces can set its gap. The melt's height is fixed by an assumed volume for each oxide, which the added thickness mostly repeats.", "note": "This is one small glass. Its step scatters from glass to glass by 0.6 to 1.2 V, depending on the layer, so only the mean of many is a prediction. A state's shares are as our DFT code divides it among the atoms, and another division would give other shares.", "caution": "Some of these results are doubtful; see the notes after them.", "zero_of_the_shifts": "The blank only adds HfO₂ to HfO₂, which should shift nothing, yet its vacuum step lies 0.26 ± 0.05 V from that of the stack with no layer, for an unknown cause. So the zero of these shifts is unsure by about that much, and those from the blank were mostly more negative than the measured ones.", "threshold_shift_of_all_cells_V": {"mean": -0.524, "standard_error": 0.077, "cells": 128, "mean_from_the_stack_with_no_layer": -0.259}, "r2SCAN": {"vacuum_step_hafnia_less_silica_eV": -0.857, "slab_gap_eV": 4.099, "highest_filled_state_shares": {"O": 0.95, "Si": 0.0, "Hf": 0.05, "Sm": 0.0, "Dy": 0.0}, "lowest_empty_state_shares": {"O": 0.44, "Si": 0.0, "Hf": 0.51, "Sm": 0.02, "Dy": 0.02}, "threshold_shift_V": -0.111, "largest_force_left_eV_per_angstrom": 0.08, "dopants": {"Dy": {"effective_coordination_number": 6.09, "oxygen_bond_angstrom": 2.284, "share_of_its_oxygens_on_Si": 0.32, "share_of_its_oxygens_on_Hf": 0.68}, "Sm": {"effective_coordination_number": 5.11, "oxygen_bond_angstrom": 2.305, "share_of_its_oxygens_on_Si": 0.45, "share_of_its_oxygens_on_Hf": 0.6}}, "Si_O_Si_bridges": 43, "oxygens_on_one_Si": 10, "O_O_bonds": 0}, "structure_from_the_learned_potentials": {"cell_angstrom": [10.5, 10.5, 29.0], "elements": "O O O Si O O Si O O Si Si Si O O Si Si O Si O Si O Si Si Si O O Si O Si O O O Si Si O O Si O O Si O O Si O O O O O O O O O O Si O Si Si O O Si O O O O O O O O Si O O O O Hf Hf O O O O O O O O Hf Hf O O Hf O O O Hf O O O O Hf Hf O O O O Hf O Hf O O O Hf O Hf Hf O O O O O Hf Hf Hf O O O Hf Hf O O Hf O Hf O O O Hf O Hf O O O O Hf O Hf O Sm Dy O O Sm O O Sm O Dy O O O Sm O O Dy Dy O O", "tags": "01101111001111000100001000001101110101111011110100001100111001111000101021211221222121121211111111222211122221221211122112212211122222112112221111111111111111111111", "positions_angstrom": [[9.99, 1.163, 5.316], [6.886, 0.62, 10.956], [4.917, 1.384, 15.817], [6.334, 0.602, 7.106], [10.391, 8.158, 9.235], [7.578, 5.101, 12.669], [7.023, 3.927, 11.793], [2.288, 0.452, 11.32], [8.33, 4.993, 7.809], [7.31, 4.896, 9.073], [0.153, 1.414, 9.095], [4.191, 8.598, 9.745], [7.961, 8.839, 10.204], [0.664, 2.33, 10.38], [10.016, 8.405, 7.697], [2.273, 7.023, 6.926], [2.165, 5.665, 6.028], [8.0, 7.37, 10.94], [5.89, 4.426, 8.393], [10.462, 2.546, 6.106], [2.137, 4.033, 8.098], [7.879, 7.685, 5.883], [3.837, 4.249, 11.633], [8.198, 4.75, 6.192], [9.816, 9.944, 7.196], [5.176, 10.099, 6.554], [4.969, 8.501, 6.776], [7.59, 0.715, 6.088], [6.821, 1.118, 12.483], [7.156, 6.341, 9.926], [8.616, 7.689, 7.321], [5.382, 3.772, 11.738], [1.578, 1.911, 11.68], [0.375, 7.262, 10.509], [2.608, 6.528, 8.452], [7.625, 3.83, 10.259], [9.007, 10.452, 5.871], [2.707, 3.072, 11.981], [3.54, 4.645, 10.106], [7.828, 10.414, 9.834], [3.573, 2.985, 14.546], [3.49, 7.952, 6.332], [4.114, 7.172, 12.705], [9.451, 6.566, 10.985], [9.287, 0.666, 9.634], [5.329, 1.309, 13.099], [8.546, 9.016, 5.12], [10.372, 3.958, 13.693], [6.987, 0.029, 8.471], [0.841, 7.789, 6.976], [8.214, 6.169, 5.349], [1.482, 3.083, 5.745], [4.464, 7.83, 11.175], [4.263, 1.54, 14.3], [6.249, 7.796, 6.038], [5.566, 3.624, 6.994], [2.297, 5.188, 9.257], [7.946, 7.729, 12.537], [1.459, 0.437, 8.852], [2.477, 4.132, 6.513], [10.492, 2.224, 7.688], [7.584, 2.568, 12.556], [3.253, 0.272, 14.348], [4.208, 10.285, 9.735], [3.623, 5.599, 12.51], [5.664, 2.043, 7.306], [4.088, 3.887, 6.366], [4.992, 8.235, 8.365], [2.556, 10.303, 9.85], [6.736, 4.058, 5.945], [1.156, 5.813, 10.249], [9.41, 3.754, 5.762], [3.526, 0.409, 21.867], [9.111, 0.628, 19.667], [2.113, 5.666, 22.352], [10.05, 6.104, 19.254], [2.089, 2.176, 20.086], [8.734, 2.167, 23.831], [8.736, 9.163, 23.832], [8.903, 8.086, 16.563], [0.998, 0.416, 22.066], [6.249, 3.917, 22.067], [0.676, 9.167, 23.878], [3.566, 10.149, 16.361], [10.03, 0.415, 23.459], [3.404, 5.666, 15.6], [2.432, 0.65, 17.675], [2.114, 9.166, 22.352], [3.742, 8.165, 16.541], [8.735, 5.667, 23.834], [6.435, 9.425, 15.8], [9.228, 4.377, 19.85], [10.056, 2.562, 19.309], [6.05, 4.958, 15.996], [0.823, 7.806, 17.665], [0.436, 2.426, 16.042], [0.708, 7.834, 19.77], [7.679, 3.92, 16.28], [8.777, 7.41, 21.874], [3.484, 9.163, 23.825], [8.778, 0.411, 21.875], [0.676, 2.167, 23.879], [10.404, 9.43, 16.636], [4.926, 10.448, 17.944], [9.737, 6.282, 17.11], [6.25, 0.418, 22.066], [3.525, 3.913, 21.868], [0.997, 3.916, 22.064], [4.778, 7.416, 23.453], [2.063, 5.632, 20.24], [7.366, 9.167, 22.359], [2.112, 2.167, 22.351], [10.29, 0.401, 17.951], [5.924, 2.166, 23.88], [9.842, 9.201, 19.93], [7.402, 5.135, 20.159], [8.72, 4.509, 17.853], [4.777, 0.415, 23.452], [10.03, 3.915, 23.458], [1.025, 2.087, 17.916], [7.678, 0.141, 18.493], [0.999, 7.415, 22.065], [6.251, 7.417, 22.068], [2.051, 7.201, 15.651], [4.778, 3.915, 23.452], [5.924, 5.665, 23.88], [2.17, 9.12, 20.2], [6.574, 0.601, 16.934], [0.873, 5.58, 16.282], [7.364, 2.167, 22.358], [3.483, 2.164, 23.822], [3.484, 5.667, 23.823], [0.677, 5.665, 23.878], [10.03, 7.415, 23.458], [2.433, 3.564, 17.765], [6.177, 3.522, 19.534], [3.527, 7.411, 21.867], [4.659, 2.398, 19.978], [1.706, 9.35, 15.728], [8.775, 3.914, 21.875], [7.365, 5.666, 22.36], [5.924, 9.168, 23.88], [3.072, 4.001, 19.718], [0.33, 7.485, 14.498], [1.337, 9.462, 13.406], [3.571, 0.461, 19.643], [5.43, 7.281, 13.622], [6.372, 2.849, 17.648], [1.568, 3.932, 14.961], [2.925, 7.846, 13.637], [7.654, 2.258, 20.257], [5.329, 6.995, 15.68], [7.812, 0.255, 13.381], [9.462, 5.883, 13.349], [7.858, 2.014, 15.701], [9.858, 10.157, 14.832], [0.776, 1.384, 12.974], [8.036, 8.89, 14.384], [8.674, 5.532, 15.485], [0.814, 8.2, 11.719], [9.475, 1.83, 14.157], [4.376, 3.779, 16.643], [4.686, 4.726, 18.756], [2.526, 8.676, 9.675]]}, "structure_after_r2SCAN": {"cell_angstrom": [10.5, 10.5, 29.0], "elements": "O O O Si O O Si O O Si Si Si O O Si Si O Si O Si O Si Si Si O O Si O Si O O O Si Si O O Si O O Si O O Si O O O O O O O O O O Si O Si Si O O Si O O O O O O O O Si O O O O Hf Hf O O O O O O O O Hf Hf O O Hf O O O Hf O O O O Hf Hf O O O O Hf O Hf O O O Hf O Hf Hf O O O O O Hf Hf Hf O O O Hf Hf O O Hf O Hf O O O Hf O Hf O O O O Hf O Hf O Sm Dy O O Sm O O Sm O Dy O O O Sm O O Dy Dy O O", "tags": "01101111001111000100001000001101110101111011110100001100111001111000101021211221222121121211111111222211122221221211122112212211122222112112221111111111111111111111", "positions_angstrom": [[9.99, 1.163, 5.316], [6.923, 0.592, 10.866], [4.923, 1.386, 15.628], [6.334, 0.602, 7.106], [10.444, 8.164, 9.228], [7.546, 5.077, 12.623], [7.05, 3.892, 11.744], [2.311, 0.498, 11.259], [8.33, 4.993, 7.809], [7.31, 4.896, 9.073], [0.184, 1.396, 9.068], [4.24, 8.622, 9.764], [7.989, 8.8, 10.064], [0.679, 2.336, 10.328], [10.016, 8.405, 7.697], [2.273, 7.023, 6.926], [2.165, 5.665, 6.028], [7.947, 7.329, 10.778], [5.89, 4.426, 8.393], [10.462, 2.546, 6.106], [2.137, 4.033, 8.098], [7.879, 7.685, 5.883], [3.929, 4.285, 11.559], [8.198, 4.75, 6.192], [9.816, 9.944, 7.196], [5.176, 10.099, 6.554], [4.969, 8.501, 6.776], [7.59, 0.715, 6.088], [6.847, 1.077, 12.381], [7.013, 6.335, 9.849], [8.616, 7.689, 7.321], [5.423, 3.692, 11.624], [1.63, 1.973, 11.61], [0.295, 7.122, 10.435], [2.608, 6.528, 8.452], [7.688, 3.83, 10.225], [9.007, 10.452, 5.871], [2.717, 3.174, 11.852], [3.613, 4.734, 10.053], [7.877, 10.383, 9.779], [3.634, 2.938, 14.274], [3.49, 7.952, 6.332], [4.24, 7.205, 12.71], [9.331, 6.425, 10.71], [9.343, 0.62, 9.62], [5.339, 1.222, 12.918], [8.546, 9.016, 5.12], [10.202, 3.94, 13.497], [6.987, 0.029, 8.471], [0.841, 7.789, 6.976], [8.214, 6.169, 5.349], [1.482, 3.083, 5.745], [4.603, 7.894, 11.188], [4.285, 1.475, 14.111], [6.249, 7.796, 6.038], [5.566, 3.624, 6.994], [2.317, 5.179, 9.239], [7.936, 7.655, 12.354], [1.493, 0.423, 8.803], [2.477, 4.132, 6.513], [10.492, 2.224, 7.688], [7.606, 2.523, 12.484], [3.304, 0.198, 14.17], [4.237, 10.309, 9.666], [3.825, 5.618, 12.467], [5.664, 2.043, 7.306], [4.088, 3.887, 6.366], [4.992, 8.235, 8.365], [2.598, 10.318, 9.81], [6.736, 4.058, 5.945], [1.111, 5.7, 10.19], [9.41, 3.754, 5.762], [3.502, 0.43, 21.543], [9.146, 0.612, 19.396], [2.09, 5.686, 22.028], [10.018, 6.083, 18.989], [2.066, 2.2, 19.784], [8.711, 2.188, 23.508], [8.713, 9.184, 23.509], [8.843, 8.116, 16.452], [0.975, 0.437, 21.743], [6.226, 3.938, 21.743], [0.653, 9.188, 23.555], [3.638, 10.069, 16.172], [10.007, 0.436, 23.135], [3.432, 5.617, 15.484], [2.476, 0.684, 17.367], [2.091, 9.186, 22.028], [3.699, 8.095, 16.546], [8.712, 5.688, 23.51], [6.268, 9.455, 15.676], [9.191, 4.357, 19.537], [10.049, 2.555, 19.017], [6.03, 4.785, 15.618], [0.832, 7.733, 17.417], [0.365, 2.38, 15.803], [0.722, 7.785, 19.51], [7.693, 3.889, 15.958], [8.754, 7.431, 21.55], [3.461, 9.184, 23.501], [8.755, 0.432, 21.552], [0.652, 2.187, 23.556], [10.416, 9.375, 16.418], [4.94, 10.474, 17.775], [9.72, 6.275, 16.842], [6.227, 0.439, 21.742], [3.501, 3.934, 21.545], [0.973, 3.936, 21.74], [4.754, 7.436, 23.13], [2.044, 5.661, 19.915], [7.342, 9.188, 22.036], [2.089, 2.188, 22.028], [10.338, 0.367, 17.705], [5.9, 2.187, 23.556], [9.875, 9.182, 19.652], [7.372, 5.178, 19.85], [8.676, 4.505, 17.553], [4.754, 0.436, 23.128], [10.007, 3.936, 23.134], [1.024, 2.067, 17.657], [7.695, 0.09, 18.285], [0.976, 7.436, 21.742], [6.228, 7.438, 21.745], [2.067, 7.125, 15.594], [4.754, 3.936, 23.129], [5.901, 5.686, 23.557], [2.16, 9.129, 19.889], [6.574, 0.636, 16.775], [0.853, 5.468, 16.11], [7.341, 2.188, 22.035], [3.459, 2.185, 23.498], [3.461, 5.688, 23.5], [0.654, 5.685, 23.554], [10.006, 7.436, 23.134], [2.426, 3.542, 17.467], [6.161, 3.567, 19.238], [3.503, 7.432, 21.543], [4.622, 2.456, 19.646], [1.758, 9.304, 15.576], [8.752, 3.935, 21.552], [7.342, 5.687, 22.037], [5.901, 9.189, 23.556], [3.067, 4.03, 19.38], [0.288, 7.436, 14.528], [1.341, 9.438, 13.292], [3.53, 0.482, 19.359], [5.521, 7.402, 13.673], [6.387, 2.837, 17.378], [1.553, 3.865, 14.663], [2.964, 7.792, 13.559], [7.648, 2.307, 19.933], [5.398, 6.927, 15.8], [7.827, 0.196, 13.259], [9.469, 5.925, 13.17], [7.866, 1.942, 15.515], [9.878, 10.099, 14.635], [0.906, 1.514, 12.961], [7.895, 8.764, 14.282], [8.576, 5.644, 15.245], [0.645, 7.877, 11.783], [9.46, 1.759, 13.987], [4.382, 3.653, 16.366], [4.688, 4.772, 18.418], [2.566, 8.681, 9.796]]}, "notes_on_the_results": {"known_limit": "Where our DFT code holds a lanthanide's 4f shell in the core, it uses pslibrary's PAW files with an added f projector. That projector was set by agreement with VASP, so a repeat in VASP isn't wholly independent. "}, "run_times": ["melt and quench of 2 cells with the learned potential PET-MAD, 64 runs (164 atoms): 3,714 to 6,602 s each on 4 vCPUs (AMD EPYC).", "r²SCAN relaxation in our DFT code, 128 runs (164 atoms): 125 to 1,239 s each on 16 vCPUs (AMD EPYC, Intel Xeon).", "HSE06 single point in our DFT code, 4 runs (164 atoms): 522 to 854 s each on 16 vCPUs (AMD EPYC, Intel Xeon)."]}